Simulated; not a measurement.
{"formula": "CaCuF5", "space_group": "P2_1/c", "property": "orbital make-up of the electronic states", "method": {"name": "r²SCAN, with Löwdin's projections of the states", "program": "our DFT code", "known_error": "In our tests on 61 crystals, our DFT code and VASP agreed within 0.05 eV on a centre and 1 point on a share nine times in ten, but another choice of orbitals often changes a share by 10 to 60% of itself, and typically moves a centre by 0.1 eV, or by 0.3 for an early metal's d and 0.7 for a metal's p."}, "notes": ["Our DFT code projects the states on free atoms' orbitals, made orthogonal by Löwdin's method, and our own script averages over energy, so counts and shares are approximate.", "A shell's centre is the mean energy of the middle 80% of its filled states, over all its element's atoms, and its marks are the means around their 10% and 90% points. Its count includes its share of the bonds, so a formally empty shell has one too.", "What a shell has below the lowest energy that is counted, as in the 2s bands of N, O and F, is left out, so its count can be short.", "Energies are from the valence-band top, and states are counted down to −12 eV. A shell may have gaps between its marks, so its centre is a mean and needn't be a level. Weight in a distant band can pull a mark far out, and the centre too.", "The shares of the highest filled and the lowest empty state are means over any states that are degenerate with them. Those within 0.3 eV can differ, since a flatter band nearby can outweigh that state.", "The rest of the states lies in shells that aren't named, such as most elements' outer s, or in no orbital, as between the atoms. Most metals' empty p shells aren't projected on, so their neighbours' counts and shares take in part of that weight.", "The empty d shell of Ca is projected on for the shares, and not for the counts.", "The d shell of Ca is wide enough to take in part of the neighbours' states, so its weight in the filled states can be too high.", "The remaining notes are on the crystal's structure and ground state.", "r²SCAN can choose the wrong magnetic order, or give one to a crystal that really has none."], "caution": "The crystal's structure or ground state is in some doubt; see the notes after the results.", "values": {"filled_shells": {"Cu 3d": {"electrons_per_atom": 8.6, "centre_eV": -3.34, "lower_mark_eV": -5.5, "upper_mark_eV": -0.8}, "F 2p": {"electrons_per_atom": 5.7, "centre_eV": -1.93, "lower_mark_eV": -4.3, "upper_mark_eV": -0.5}}, "shares_within_0.3_eV_of_the_valence_band_top_percent": {"F 2p": 70, "Cu 3d": 27, "Ca 3d": 1, "the rest": 2}, "shares_within_0.3_eV_of_the_conduction_band_bottom_percent": {"Cu 3d": 60, "F 2p": 36, "Ca 3d": 1, "the rest": 3}, "shares_of_the_highest_filled_state_percent": {"F 2p": 70, "Cu 3d": 27, "the rest": 2}, "shares_of_the_lowest_empty_state_percent": {"Cu 3d": 63, "F 2p": 34, "the rest": 3}}, "structure": {"cell": {"a": 5.369, "b": 10.007, "c": 7.449, "beta": 109.69}, "sites": [["Ca", "4e", 0.0316, 0.0203, 0.2563], ["Cu", "4e", 0.3875, 0.2457, 0.5979], ["F", "4e", 0.0968, 0.1252, 0.551], ["F", "4e", 0.1467, 0.1119, 0.0063], ["F", "4e", 0.329, 0.6423, 0.3632], ["F", "4e", 0.3616, 0.205, 0.3407], ["F", "4e", 0.3964, 0.6006, 0.8113]], "relaxed_in": "r²SCAN", "starting_structure": "a calculated one from the Materials Project"}, "ground_state": {"method": "r²SCAN", "program": "our DFT code", "energy_above_hull_meV_per_atom": 9, "magnetic_order": "antiferromagnetic"}, "notes_on_the_results": {"notes": ["The remaining notes are on the crystal's structure and ground state.", "Without a U, the gap in r²SCAN of a compound with moments on an open d shell can be several times too narrow."]}, "run_times": {"this_property": ["Our DFT code, r²SCAN single point with density of states, 2 runs (28 atoms, 60 k-points, 528-point k-mesh for the density of states, spin-polarised): 4.1 to 4.6 min each on 16 vCPUs (AMD EPYC).", "Of these, the runs added for the analysis of the shells (methods run: r²SCAN) used 73 vCPU-minutes.", "Of these, the runs added for the analysis of the band edges (methods run: r²SCAN) used 66 vCPU-minutes.", "A calculation may also rest on runs that weren't added for it."]}}